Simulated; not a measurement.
{"formula": "In3Ga9Sn2", "space_group": "Immm", "property": "orbital make-up of the electronic states", "method": {"name": "r²SCAN, with Löwdin's projections of the states", "program": "our DFT code", "known_error": "In our tests on 61 crystals, our DFT code and VASP agreed within 0.05 eV on a centre and 1 point on a share nine times in ten, but another choice of orbitals often changes a share by 10 to 60% of itself, and typically moves a centre by 0.1 eV, or by 0.3 for an early metal's d and 0.7 for a metal's p."}, "notes": ["Our DFT code projects the states on free atoms' orbitals, made orthogonal by Löwdin's method, and our own script averages over energy, so counts and shares are approximate.", "A shell's centre is the mean energy of the middle 80% of its filled states, over all its element's atoms, and its marks are the means around their 10% and 90% points. Its count includes its share of the bonds, so a formally empty shell has one too.", "Energies are from the Fermi level, and states are counted down to −17 eV. A shell may have gaps between its marks, so its centre is a mean and needn't be a level. Weight in a distant band can pull a mark far out, and the centre too.", "Densities of states are of both spins, and are converged to about 5%, except beside narrow peaks and in dips. Those at the Fermi level are averaged over about 0.1 eV, so beside a steep edge they take in its tail.", "The rest of the states lies in shells that aren't named, such as most elements' outer s, or in no orbital, as between the atoms.", "These states are calculated without spin–orbit coupling, which would split In 5p and Sn 5p.", "The remaining notes are on the crystal's structure and ground state.", "r²SCAN puts grey tin, the reference for Sn, about 0.1 eV per atom too far below white tin, the metal (against the real difference in Mehl et al., arXiv:2010.07168). So a metal's formation energy can be about 0.1 eV too high for each Sn atom, as our fit to measured intermetallics also finds, with a wide scatter. That changes its energy above the hull only where elemental Sn is a competing phase."], "structure": {"cell": {"a": 4.171, "b": 10.519, "c": 13.88}, "sites": [["In", "2a", 0, 0, 0], ["In", "4i", 0, 0, 0.3064], ["Ga", "2d", 0.5, 0, 0.5], ["Ga", "8l", 0, 0.2809, 0.1623], ["Ga", "8l", 0, 0.3798, 0.3406], ["Sn", "4h", 0, 0.2015, 0.5]], "relaxed_in": "r²SCAN", "starting_structure": "a calculated one from the Alexandria database"}, "values": {"filled_shells": {"In 5s": {"electrons_per_atom": 1.4, "centre_eV": -4.04, "lower_mark_eV": -7.8, "upper_mark_eV": -1.0}, "In 5p": {"electrons_per_atom": 1.3, "centre_eV": -4.09, "lower_mark_eV": -9.5, "upper_mark_eV": -0.6}, "Ga 4s": {"electrons_per_atom": 1.2, "centre_eV": -5.7, "lower_mark_eV": -9.9, "upper_mark_eV": -1.4}, "Ga 4p": {"electrons_per_atom": 1.9, "centre_eV": -3.98, "lower_mark_eV": -8.9, "upper_mark_eV": -0.7}, "Sn 5s": {"electrons_per_atom": 1.4, "centre_eV": -6.58, "lower_mark_eV": -10.3, "upper_mark_eV": -1.7}, "Sn 5p": {"electrons_per_atom": 2.2, "centre_eV": -3.63, "lower_mark_eV": -8.2, "upper_mark_eV": -0.7}}, "states_at_the_fermi_level_per_eV_per_atom": 0.37, "mean_states_per_eV_per_atom_in_ranges_from_the_fermi_level": {"−1.5 to 0 eV": 0.39, "−0.3 to 0 eV": 0.36, "0 to 0.3 eV": 0.39, "0 to 1.5 eV": 0.41}, "shares_at_the_fermi_level_percent": {"Ga 4p": 45, "Ga 4s": 16, "In 5p": 14, "Sn 5p": 12, "In 5s": 7, "Sn 5s": 3, "the rest": 3}, "states_at_the_fermi_level_per_eV_per_atom_of_its_element": {"In 5s": 0.12, "In 5p": 0.23, "Ga 4s": 0.091, "Ga 4p": 0.26, "Sn 5s": 0.082, "Sn 5p": 0.31}}, "ground_state": {"method": "r²SCAN", "program": "our DFT code", "energy_above_hull_meV_per_atom": 114, "magnetic_order": "none"}, "notes_on_the_results": {"notes": ["Within 1.5 eV of the Fermi level the density of states, per eV and atom and averaged over about 0.1 eV, is highest (0.44) at +0.95 eV. Within 1.5 eV of the Fermi level it is lowest (0.34) at −0.05 eV."]}, "run_times": {"this_property": ["Our DFT code, r²SCAN single point with density of states (14 atoms, 9×9×9 k-mesh, 17×17×17 k-mesh for the density of states): 3.5 min on 16 vCPUs (Intel Xeon)."]}}